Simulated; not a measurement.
{"formula": "Ca3Au2Bi", "space_group": "P-3m1", "property": "electric field gradients and quadrupole couplings", "method": {"name": "r²SCAN", "program": "dft", "known_error": "These runs use's own PAW data, which differ from the ground state's."}, "notes": ["Spin–orbit coupling is left out, which can move the gradients at and beside Au and Bi. In our tests it moved some heavy elements' by next to nothing, and Bi's in Bi₂Se₃ by over half."], "caution": "Some of these results are doubtful; see the notes after them.", "structure": {"cell": {"a": 5.167, "c": 13.652}, "sites": [["Ca", "2c", 0, 0, 0.2371], ["Ca", "2d", "1/3", "2/3", 0.0785], ["Ca", "2d", "1/3", "2/3", 0.579], ["Au", "1a", 0, 0, 0], ["Au", "1b", 0, 0, 0.5], ["Au", "2d", "1/3", "2/3", 0.8617], ["Bi", "2d", "1/3", "2/3", 0.3295]], "relaxed_in": "r²SCAN", "starting_structure": "a calculated one from the Alexandria database"}, "values": {"sites": {"Ca1": {"Vzz_1e21_V_per_m2": -0.39, "asymmetry": 0.0, "isotope": "43Ca", "quadrupole_coupling_size_MHz": 0.384, "highest_NQR_line_MHz": 0.082}, "Ca2": {"Vzz_1e21_V_per_m2": 0.02}, "Ca3": {"Vzz_1e21_V_per_m2": 1.01, "asymmetry": 0.0, "isotope": "43Ca", "quadrupole_coupling_size_MHz": 0.996, "highest_NQR_line_MHz": 0.213}, "Au1": {"Vzz_1e21_V_per_m2": -16.7, "asymmetry": 0.0, "isotope": "197Au", "quadrupole_coupling_size_MHz": 220, "highest_NQR_line_MHz": 110}, "Au2": {"Vzz_1e21_V_per_m2": -5.06, "asymmetry": 0.0, "isotope": "197Au", "quadrupole_coupling_size_MHz": 66.9, "highest_NQR_line_MHz": 33.5}, "Au3": {"Vzz_1e21_V_per_m2": 5.92, "asymmetry": 0.0, "isotope": "197Au", "quadrupole_coupling_size_MHz": 78.3, "highest_NQR_line_MHz": 39.2}, "Bi": {"Vzz_1e21_V_per_m2": 13.9, "asymmetry": 0.0, "Vzz_axis": "along c (towards a neighbouring Ca)", "isotope": "209Bi", "quadrupole_coupling_size_MHz": 142, "highest_NQR_line_MHz": 23.7}}}, "ground_state": {"method": "r²SCAN", "program": "dft", "energy_above_hull_meV_per_atom": 57, "magnetic_order": "none"}, "notes_on_the_results": {"notes": ["The gradients are for atoms at rest. Vzz is the tensor's principal value of largest size. A coupling is the size of eQVzz/h, for the isotope's tabulated quadrupole moment Q (Stone, IAEA, INDC(NDS)-0833, 2021, and for Bi arXiv:2503.19488). A site's number counts its element's sites in the structure's order.", "By Löwdin's projections in the DFT code, Bi's p orbital along the axis of Vzz holds 1.35 electrons, and the two across it 1.40 each on average. These counts move charge from anions to cations, so they compare only between sites with like neighbours, and to about 0.03 electron. In our tests an imbalance of under 0.2 electron followed the gradient poorly.", "The gradient at Au1, Au2 and Au3 is less sure than the known error says. Those of linear gold(I) were 11 to 38% too small, and those of square-planar gold(III) up to 1.9 mm/s off, most of all where the measured one is near zero.", "At Ca1, Ca2, Ca3, Au1, Au2 and Au3, a coarser mesh of k-points may change the gradient by up to a quarter, or by 0.04 × 10²¹ V/m² where it is small.", "At Ca2 the asymmetry comes out as 0.00, and 43Ca's coupling and highest NQR line as 0.023 and 0.005 MHz. Only Vzz is given as a value, and it shows only that the gradient is near zero, since in a metal so small a one may be mostly the k-mesh's noise.", "The remaining notes are on the crystal's structure and ground state.", "Spin–orbit coupling takes the ground state's density of states at the Fermi level from 0.27 to 0.33 per eV per atom."]}, "run_times": {"this_property": ["r²SCAN single point with electric field gradients (12 atoms, 576 k-points): 1.9 min on 4 vCPUs (Intel Xeon).", "r²SCAN single point with electric field gradients on a coarser k-mesh as a check (12 atoms, 400 k-points): 42 s on 4 vCPUs (Intel Xeon).", "r²SCAN single point (12 atoms, 400 k-points): 12 s on 16 vCPUs (AMD EPYC).", "Together these used 14 vCPU-minutes."]}}